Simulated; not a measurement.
{"formula": "Mg2Pt5ZnB2", "space_group": "P4/mbm", "property": "relaxed structure and formation energy", "method": {"name": "r²SCAN", "program": "our DFT code", "known_error": "On alloys and other crystals with few anions or none in our tests, it missed measured formation enthalpies by 0.05 eV per atom and volumes by 1.5% on average. Its competing phases and elements may have used any of our builds. Put on one zero, their energies agreed within 0.13 meV per atom in nine of ten, but about one magnetic run in fifty ended in another state."}, "notes": ["A learned potential took the relaxation's first steps, and DFT finished it. No distortion of lower symmetry was looked for, except any that an order of spins or orbitals brings, so the crystal may be unstable against one.", "The values with spin–orbit coupling rest on a further run, with no atom moved. All the others leave it out. In our tests on six compounds, our DFT code and VASP differed by 0.01 eV per atom on average in the coupling's effect on the formation energy.", "The hull is built from a list of measured and predicted phases of these elements, in the same method. Most of those were relaxed by a learned potential and then loosely by DFT, which in a few left the potential's cell as it was.", "In our tests the cohesive energies of 22 transition metals missed by 0.4 eV per atom on average, and a compound carries its elements' errors in proportion.", "The states at the Fermi level are averaged over about 0.1 eV.", "A label such as Pt1 counts that element's sites, in the structure's order.", "Our list of phases has no other structure of this formula, so none was compared."], "structure": {"cell": {"a": 9.214, "c": 3.189}, "sites": [["Mg", "4g", 0.1746, 0.6746, 0], ["Pt", "2c", 0, 0.5, 0.5], ["Pt", "8j", 0.0739, 0.2133, 0.5], ["Zn", "2a", 0, 0, 0], ["B", "4g", 0.3729, 0.8729, 0]], "relaxed_in": "r²SCAN", "before_relaxation": {"source": "a calculated one from the Alexandria database", "space_group": "P4/mbm", "cell": {"a": 9.352, "c": 3.181}, "sites": [["Mg", "4g", 0.1749, 0.6749, 0], ["Pt", "2c", 0, 0.5, 0.5], ["Pt", "8j", 0.0738, 0.2143, 0.5], ["Zn", "2a", 0, 0, 0], ["B", "4g", 0.3727, 0.8727, 0]]}}, "values": {"formation_energy_eV_per_atom": -0.598, "energy_above_hull_meV_per_atom": 32, "cohesive_energy_eV_per_atom": 5.17, "band_gap_eV": 0.0, "states_at_fermi_level_per_eV_per_atom": 0.31, "unenhanced_sommerfeld_coefficient_mJ_per_K2_per_mol_of_atoms": 0.73, "density_g_per_cm3": 13.63, "volume_Å3_per_atom": 13.54, "magnetic_order": "none", "formation_energy_with_spin_orbit_eV_per_atom": -0.572, "band_gap_with_spin_orbit_eV": 0.0, "states_at_fermi_level_with_spin_orbit_per_eV_per_atom": 0.32, "dimensions_of_bonding": 3, "is_polar": false, "nearest_neighbours_Å": {"Pt–B": 2.22, "Mg–B": 2.58, "Pt–Zn": 2.62}, "neighbours": {"Mg": "3 B (1 at 2.58 and 2 at 2.81 Å), 10 Pt (2 at 2.78, 4 at 2.84 and 4 at 2.98 Å) and 2 Mg at 3.19 Å", "Pt1": "4 B at 2.30 Å, 4 Pt at 2.73 Å and 4 Mg at 2.78 Å", "Pt2": "2 B at 2.22 Å (92° apart), 2 Zn at 2.62 Å, 4 Pt (1 at 2.73, 1 at 2.77 and 2 at 2.94 Å) and 4 Mg (2 at 2.84 and 2 at 2.98 Å)", "Zn": "8 Pt at 2.62 Å [cube]", "B": "6 Pt (4 at 2.22 and 2 at 2.30 Å) and 3 Mg (1 at 2.58 and 2 at 2.81 Å)"}, "shortest_distances_of_other_pairs_Å": {"Zn–Zn": 3.19, "Mg–Zn": 3.4}, "lowest_mixture_of_other_formulas": [{"formula": "Mg2Pt6B", "space_group": "Fm-3m", "share_of_atoms": 0.497, "formation_energy_eV_per_atom": -0.702, "structure_is_from": "Alexandria"}, {"formula": "MgPt2Zn", "space_group": "I4/mmm", "share_of_atoms": 0.214, "formation_energy_eV_per_atom": -0.78, "structure_is_from": "OQMD"}, {"formula": "MgB7", "space_group": "Imma", "share_of_atoms": 0.166, "formation_energy_eV_per_atom": -0.16, "structure_is_from": "the Materials Project"}, {"formula": "MgPt4Zn3", "space_group": "I4/mmm", "share_of_atoms": 0.124, "formation_energy_eV_per_atom": -0.71, "structure_is_from": "Alexandria"}], "energy_above_that_mixture_meV_per_atom": 32}, "notes_on_the_results": {"notes": ["The formation energy is relative to hcp Mg, fcc Pt, hcp Zn and α-rhombohedral B.", "No lower state came from starting with parallel spins."]}, "run_times": {"relaxation_and_ground_state": ["The learned potential PET-MAD, first guess at the structure, which DFT may not use (20 atoms): 10 s on 4 vCPUs (AMD EPYC).", "Our DFT code, r²SCAN single point, 4 runs (20 atoms): from 20 s (112 k-points, light settings) to 43 s (112 k-points, spin-polarised, light settings) on 4 vCPUs (Intel Xeon), summing to 2.3 min.", "Our DFT code, r²SCAN single point (20 atoms, 324 k-points): 22 s on 16 vCPUs (Intel Xeon).", "Our DFT code, r²SCAN relaxation (20 atoms, 144 k-points, 6 steps): 18 s on 16 vCPUs (Intel Xeon).", "Our DFT code, r²SCAN single point with band energies (20 atoms, 162 k-points, bands at 108 k-points): 32 s on 16 vCPUs (Intel Xeon).", "Our DFT code, r²SCAN single point with density of states (20 atoms, 108 k-points, 864-point k-mesh for the density of states): 11 s on 16 vCPUs (AMD EPYC).", "Our DFT code, r²SCAN+SOC single point with density of states (20 atoms, 108 k-points, 864-point k-mesh for the density of states): 70 s on 16 vCPUs (AMD EPYC).", "Together these used 51 vCPU-minutes."]}}